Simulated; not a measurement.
{"formula": "NiCo2PdTe6", "space_group": "R3", "property": "Bader charges", "method": {"name": "r²SCAN, with Bader's analysis of the density", "program": "our DFT code", "known_error": "In our tests on over 100 crystals, our DFT code's and VASP's mean charges of an element differed by 0.01 e in the median, and by about 0.3 e at most, in perchlorates, where our DFT code's match a calculation with all the electrons."}, "notes": ["A Bader charge is not an oxidation state: in a salt it's usually smaller, and in an alloy it also counts how the atoms share the space.", "Our own script averages the atoms' charges, and gives any maximum of the density on a bond between two like atoms of a non-metal or metalloid to those atoms.", "Electrons between the atoms, as in an electride, count as an atom's unless the density has a maximum there.", "The values leave out spin–orbit coupling.", "The remaining notes are on the crystal's structure and ground state.", "r²SCAN can give a metal moments that are too large, or that the real one lacks, and can choose the wrong order."], "values": {"mean_charges_e": {"Ni": 0.12, "Co": 0.23, "Pd": -0.15, "Te": -0.07}, "mean_basin_volumes_Å3": {"Ni": 12.8, "Co": 12.6, "Pd": 18.2, "Te": 27.5}}, "structure": {"cell": {"a": 6.682, "c": 17.182}, "sites": [["Ni", "3a", 0, 0, 0], ["Co", "3a", 0, 0, 0.199], ["Co", "3a", 0, 0, 0.6956], ["Pd", "3a", 0, 0, 0.4979], ["Te", "9b", -0.0179, 0.3378, 0.935], ["Te", "9b", 0.0406, 0.6817, 0.7646]], "relaxed_in": "r²SCAN", "starting_structure": "a calculated one from the Alexandria database"}, "ground_state": {"method": "r²SCAN", "program": "our DFT code", "energy_above_hull_meV_per_atom": 80, "magnetic_order": "ferromagnetic"}, "run_times": {"this_property": ["Our DFT code, r²SCAN single point with Bader charges (10 atoms, 8×8×8 k-mesh, spin-polarised): 2.1 min on 16 vCPUs (Intel Xeon)."]}}